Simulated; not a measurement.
{"formula": "Mo4GaSiC2", "space_group": "P-6m2", "property": "optical response and colour of a metal", "method": {"name": "r²SCAN", "program": "dft", "known_error": "In our tests on 21 metals, its reflectance near 633 nm missed the measured one by 4 percentage points in the median, but by 19 to 28 in copper, TiN and AuAl₂, and in an earlier test by 38 in VN."}, "notes": ["The spectrum is that of independent particles, without local fields or spin–orbit coupling. The free electrons' damping isn't calculated, but taken as 0.1 eV. The transitions between bands are smeared by 0.1 eV, and their lifetimes, which would smooth peaks and dips, are left out.", "A reflectance is a flat surface's at normal incidence, and the colour is that of its mirror reflection in daylight. They and ε are means over polarisations. The film is free-standing and has that mean ε, and the sunlight is AM1.5G. The sphere is far smaller than the wavelength, and a value for a range is a mean over photon energy.", "The lowest plasmon is taken as the first energy at which ε₁ rises through zero with an ε₂ under 2, or under 5 if that zero is sharp. The strongest peak of energy loss can lie far higher. Over 8 eV ε₁ often grazes zero, so the plasmon can be many eV wide, and another zero could have counted. Its energy hasn't been tested against measurement."], "values": {"unscreened_plasma_energy_of_free_electrons_eV": 4.9, "least_unscreened_plasma_energy_over_polarisations_eV": 3.03, "polarisation_of_plasmon_and_onset": "across c", "lowest_plasmon_eV": 22.52, "interband_onset_eV": null, "reflectance_percent": {"450 nm": 45, "550 nm": 56, "633 nm": 61, "650 nm": 61}, "permittivity_at_633_nm": {"ε1": -5.2, "ε2": 24}, "interband_ε2": {"0.5 eV": 58, "0.75 eV": 30, "1 eV": 34, "1.25 eV": 29, "1.5 eV": 29, "2 eV": 22, "3 eV": 16, "5 eV": 12}, "plasmonic_quality_−ε1/ε2_at_633_nm": 0.21, "colour_CIELAB": {"L*": 80, "a*": 2, "b*": 11, "C*": 11}, "sunlight_absorbed_by_an_opaque_piece_percent": 41, "daylight_through_a_10_nm_film_percent": 25, "width_of_hyperbolic_range_eV": 0.0, "absorption_of_a_small_sphere_in_water_um2_per_um3": {"400 to 700 nm": 14, "700 to 1350 nm": 4.6}, "mean_interband_ε2_from_800_to_2500_nm": 33}, "structure": {"cell": {"a": 3.093, "c": 12.607}, "sites": [["Mo", "2g", 0, 0, 0.351], ["Mo", "2h", "1/3", "2/3", 0.169], ["Ga", "1a", 0, 0, 0], ["Si", "1d", "1/3", "2/3", 0.5], ["C", "2i", "2/3", "1/3", 0.2564]], "relaxed_in": "r²SCAN", "starting_structure": "a calculated one from the Open Quantum Materials Database"}, "ground_state": {"method": "r²SCAN", "program": "dft", "energy_above_hull_meV_per_atom": 120, "magnetic_order": "none"}, "notes_on_the_results": {"notes": ["The free electrons' plasma energy is 4.90 eV (5.6 across c and 3.0 along c). The plasmon is given for light polarised across c, where the crystal conducts best. That polarisation's ε₁ first rises through zero at 1.16 eV, but with an ε₂ of 27 that is too damped to count as a plasmon. The lowest zero that is sharp, or has little loss, is the plasmon at 22.52 eV.", "Up to 8 eV, the mean ε₂ of the transitions between bands has a local peak of 14 at 6.2 eV. For light polarised across c, the ε₂ of the transitions between bands is already over 1 at 0.3 eV, the lowest energy that is looked at, so no onset is given. A clear window, in which it stays under 1 just above the plasmon, is looked for only where the plasmon lies under 5 eV.", "At 633 nm, by axis, ε is −11 + 26i across c and 7.0 + 20i along c. Depending on the polarisation, it reflects 67% across c and 50% along c, a contrast of 17 points.", "Between 0.5 and 5 eV, a small sphere of it in water absorbs with its most prominent peak at 3.16 eV, where its cross-section for each volume is 22 μm² per μm³ and ε is 1.9 + 12i for the polarisation that absorbs most. By 5 eV that cross-section has risen further, to 41. The sphere's plasmon needs ε₁ near −3.5 and a small ε₂.", "From 1.72 eV to 2.51 eV, ε₁ is negative for one polarisation and positive for another, and that is the widest of several such stretches. But to count as hyperbolic it has to be larger in size than ε₂ in both, and no such range is 0.05 eV wide. Within that stretch it comes nearest at 2.26 eV, where ε is −6.9 + 14i across c and 10 + 20i along c."]}, "run_times": {"this_property": ["r²SCAN single point with independent-particle optics (8 atoms, 784 k-points, 97 bands, k·p interpolation between the k-points): 2.4 min on 4 vCPUs (Intel Xeon)."]}}